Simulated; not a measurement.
{"formula": "CaPd2Si2", "space_group": "I4/mmm", "property": "electron–phonon coupling and superconductivity", "method": {"name": "Harmonic phonons and their coupling to the electrons by linear response in r²SCAN, without spin–orbit coupling, and then the isotropic Eliashberg equations, with an assumed μ* of 0.13, the conventional value (arXiv:cond-mat/9604124), which we take at the phonons' root mean square energy", "program": "dft", "known_error": "In our tests on 39 superconductors it gave 0.3 to 5.5 times the measured transition temperature, and typically 1.3 times, on 20 its λ was typically 1.5 times the value inferred from experiment, and a few metals that hardly superconduct, or don't, got transitions of up to 12 K."}, "notes": ["The mesh of phonons stands for a supercell 12 Å wide. The electrons' smearing of 0.4 eV, with which the phonons were calculated, can hide a weak charge-density wave. For the sums over the Fermi surface, the phonons and their coupling were interpolated onto a much denser mesh.", "Spin fluctuations are left out, and if they are strong here they would lower the transition, or remove it.", "Our own script gets the gap at 0 K, which is Δ and not 2Δ, from the isotropic transition by Mitrović's fit, the coherence length from that gap, and the penetration depth from λ and the plasma energy, as means over directions for a crystal without defects."], "caution": "Some of these results are doubtful; see the notes after them.", "values": {"electron_phonon_coupling_lambda": 0.44, "lambda_by_the_element_that_moves": {"Ca": 0.04, "Pd": 0.25, "Si": 0.15}, "three_lowest_branches_share_of_lambda_percent": 41, "most_strongly_coupled_share_of_the_zone_that_gives_half_of_lambda_percent": 42, "superconducting_temperature_K": 0.61, "superconducting_temperature_at_other_mu_star_K": {"0.10": 1.2, "0.16": 0.25}, "superconducting_temperature_anisotropic_K": 0.71, "superconducting_temperature_by_mcmillans_formula_K": 0.75, "superconducting_temperature_by_allen_and_dynes_formula_K": 0.76, "superconducting_gap_meV": 0.093, "london_penetration_depth_nm": 44, "coherence_length_nm": 960, "sommerfeld_coefficient_with_phonon_enhancement_mJ_per_K2_per_mol_of_formula_units": 8.6, "states_of_both_spins_at_fermi_level_per_eV_per_atom": 0.5, "plasma_energy_eV": 5.3, "root_mean_square_fermi_speed_1e6_m_per_s": 0.61, "coupling_weighted_logarithmic_mean_phonon_energy_meV": 17, "coupling_weighted_root_mean_square_phonon_energy_meV": 24, "lambda_times_mean_square_phonon_energy_meV2": 270, "phonon_energy_below_which_half_of_lambda_lies_meV": 15, "highest_phonon_energy_meV": 47}, "structure": {"cell": {"a": 4.189, "c": 9.893}, "sites": [["Ca", "2a", 0, 0, 0], ["Pd", "4d", 0, 0.5, 0.25], ["Si", "4e", 0, 0, 0.3792]], "relaxed_in": "r²SCAN", "starting_structure": "a calculated one from the Materials Project"}, "ground_state": {"method": "r²SCAN", "program": "dft", "energy_above_hull_meV_per_atom": 0, "magnetic_order": "none"}, "notes_on_the_results": {"notes": ["The anisotropic transition temperature is from equations that let the gap vary over the Fermi surface, and follow the density of states away from the Fermi level. At a quarter of that temperature, the middle 90% of the states at the Fermi level have gaps of 0.079 to 0.141 meV, a spread of 61% of their mean. With a transition under 1 K, that spread is unsure, and isn't among the values.", "With an eighth of the points on the mesh for the Fermi surface, λ comes out within 1%, and the transition within 0.1 K. The full mesh's density of states is within 3% of the converged one. The phonons' own mesh wasn't refined. At q = (0.5, 0, 0.5) in the reciprocal axes of the cell that is given, where a distortion would double the primitive cell, the phonons are merely interpolated, so an instability there could be missed."]}, "run_times": {"this_property": ["r²SCAN single point, 2 runs (5 atoms): 6 s (128 k-points) and 9 s (1,125 k-points) on 4 vCPUs (AMD EPYC).", "r²SCAN relaxation (5 atoms, 512 k-points, 5 steps): 11 s on 4 vCPUs (AMD EPYC).", "r²SCAN relaxation (5 atoms, 1,125 k-points, 5 steps): 8 s on 16 vCPUs (AMD EPYC).", "r²SCAN DFPT electron–phonon coupling with its ground state, Boltzmann resistivity and Eliashberg equations (5 atoms, 432 k-points, 16-point q-mesh, 8,192-point fine k- and q-mesh): 41 min on 16 vCPUs (AMD EPYC).", "Together these used 11 vCPU-hours."]}}